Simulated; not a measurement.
{"material": "amorphous Sb₂₃Ge₂₁Te₅₆", "family": "selector and phase-change alloys", "design": {"base": "Te", "second": "Ge", "second_percent": 21, "third": "Sb", "third_percent": 23, "fourth": null, "fourth_percent": 0}, "nominal_atomic_percent": {"Ge": 21.0, "Sb": 23.0, "Te": 56.0}, "method": "One cell of this glass, which learned potentials quenched from the melt and DFT then relaxed. One cell's values scatter about the glass's. The melts were cooled under a load, which was chosen to bring six trial glasses near their measured densities. So fast a quench leaves more disorder than a real glass has, and the composition may really crystallise or unmix. VASP then calculated the cells in r²SCAN+rVV10 at one k-point, without spin. A cell counts as relaxed if no force is over 0.15 eV/Å. A learned potential proposes how the ions follow a strain or a field, and directions in which it slides are pinned. That can leave one cell's modulus a fifth too high. The moduli are Voigt's averages, an upper bound. Neighbours are counted within 0.4 Å of the sum of their covalent radii but not across four-membered rings, and their means are over the atoms. The mean bond length averages each kind of bond's median. The formation energy is from the elements' crystals and molecules, whose runs had their own cutoff and k-meshes, with no correction. The electrons' responses are plain r²SCAN's. The spectrum is of independent electrons on a finer mesh, with the empty bands raised by HSE06's shift. Tauc's line is fitted where α is 100,000 to 400,000 per cm. The index is at 1550 nm, from that spectrum alone. The index leaves out the defects' absorption, below the Tauc gap or under 0.25 eV in r²SCAN. A nearly gapless cell's index can be a fifth from the others'.", "check_against_measurements": {"summary": "Against measurements on chalcogenide films and glasses, this method's mean error, and its root-mean-square error in a change, were: density 3% low and 4% (32 cases, and 1 with no value); Young's modulus 14% low and 20% (32 cases); index 7% high and 11% (18 cases); dielectric constant κ 4% high and 24% (8 cases, and 2 with no value); Tauc gap 22% low and 29% (27 cases). Over amorphous materials of all sorts, they were 1% high and 2% for 50 bond lengths, and 1% high and 13% for 53 coordination numbers. Between like materials the Tauc gap did no better than predicting no change. There were too few cases to judge dielectric constant κ. No formation energy or thermal conductivity was compared.", "properties": {"density": {"bar": "met", "least_change_taken_as_resolved": "10%"}, "Young's modulus": {"bar": "missed, with an error in a change of 20%, against a bar of 13% and 44% for predicting no change", "least_change_taken_as_resolved": "22%"}, "refractive index": {"bar": "missed, with an error in a change of 11%, against a bar of 3.5% and 22% for predicting no change", "least_change_taken_as_resolved": "13%"}, "mean bond length": {"bar": "missed, with an error in a change of 2.7% among films, against a bar of 2% and 22% for predicting no change", "least_change_taken_as_resolved": "4%"}, "mean coordination number": {"bar": "missed, with an error in a change of 13% (15% among films), against a bar of 10% and 69% for predicting no change", "least_change_taken_as_resolved": "17%"}}, "failed": {"Tauc gap, between like materials": "an error in a change of 29%, against a bar of 9% and 24% for predicting no change"}}, "atoms_in_the_cell": {"Ge": 20, "Sb": 22, "Te": 54}, "density_g_per_cm3": 5.683, "youngs_modulus_gpa": 24.297, "mean_coordination": 2.771, "mean_bond_length_angstrom": 2.784, "formation_energy_ev_per_atom": 0.024, "bulk_modulus_gpa": 20.187, "shear_modulus_gpa": 9.349, "failures": [], "structure_from_the_learned_potential": {"cubic_cell_side_angstrom": 14.623, "positions_angstrom": {"Ge": [[1.329, 13.516, 11.977], [11.769, 5.131, 2.258], [3.39, 1.87, 12.552], [4.052, 5.665, 3.195], [13.643, 12.305, 2.615], [0.197, 6.695, 13.451], [8.483, 4.219, 2.196], [8.497, 13.467, 5.201], [10.694, 9.871, 2.126], [12.926, 1.43, 1.965], [1.484, 1.77, 6.213], [5.602, 2.943, 9.787], [4.624, 0.746, 4.124], [10.442, 1.088, 2.663], [4.674, 8.091, 2.406], [9.438, 9.612, 14.463], [3.921, 10.272, 11.978], [1.976, 6.864, 0.523], [12.21, 12.411, 13.856], [14.028, 3.603, 8.165]], "Sb": [[13.021, 1.396, 9.297], [12.699, 3.561, 13.446], [7.546, 4.18, 5.921], [13.271, 8.746, 2.334], [7.724, 11.781, 13.89], [14.557, 11.121, 9.275], [10.571, 11.359, 10.518], [1.608, 13.756, 0.079], [14.49, 6.003, 5.842], [7.973, 5.961, 9.91], [9.257, 6.914, 14.033], [5.81, 11.406, 4.143], [11.75, 11.493, 6.358], [1.625, 7.14, 9.782], [9.574, 7.748, 6.491], [8.881, 0.398, 8.716], [6.525, 3.933, 13.4], [10.936, 1.72, 7.204], [2.773, 12.488, 6.692], [4.355, 8.674, 7.266], [5.291, 0.482, 1.381], [8.602, 9.313, 11.075]], "Te": [[1.979, 3.858, 7.897], [6.638, 6.788, 13.056], [11.641, 9.875, 13.037], [4.032, 4.216, 11.515], [5.664, 0.585, 12.647], [1.326, 6.787, 3.038], [3.604, 9.432, 4.43], [3.832, 0.408, 7.054], [10.229, 3.447, 3.998], [9.138, 12.306, 8.021], [2.624, 2.529, 3.903], [14.58, 11.042, 0.553], [7.684, 8.73, 8.439], [5.213, 0.352, 9.792], [9.629, 4.866, 7.821], [7.055, 7.018, 5.342], [9.568, 10.174, 4.613], [11.082, 12.516, 1.973], [9.223, 3.249, 14.538], [14.174, 13.151, 7.388], [12.129, 6.866, 4.383], [3.733, 4.959, 0.618], [13.246, 6.088, 8.471], [13.469, 12.936, 11.308], [3.328, 12.921, 3.827], [13.175, 0.79, 14.042], [5.259, 11.333, 7.571], [0.415, 8.736, 11.801], [1.535, 1.22, 10.844], [14.092, 3.777, 2.02], [11.127, 14.414, 5.015], [7.382, 1.019, 6.395], [11.378, 2.965, 10.964], [9.643, 13.364, 12.524], [0.459, 4.437, 12.198], [12.502, 6.79, 0.013], [4.331, 8.108, 10.333], [6.156, 3.444, 2.966], [4.169, 12.6, 0.429], [12.048, 9.443, 8.298], [0.139, 14.58, 3.211], [7.944, 3.181, 10.994], [14.002, 10.595, 4.552], [5.378, 4.562, 7.759], [2.496, 1.872, 0.355], [2.724, 12.091, 10.217], [8.725, 6.807, 2.245], [13.572, 3.319, 5.555], [1.468, 8.853, 7.49], [3.306, 9.044, 0.354], [10.424, 6.895, 10.969], [6.663, 9.744, 2.006], [7.533, 13.542, 2.557], [6.381, 11.422, 11.362]]}}, "structure_relaxed_by_dft": {"cubic_cell_side_angstrom": 14.768, "positions_angstrom": {"Ge": [[1.361, 13.759, 11.982], [11.747, 5.228, 2.304], [3.375, 1.851, 12.52], [3.964, 5.815, 3.108], [13.669, 12.425, 2.714], [0.122, 6.745, 13.495], [8.448, 4.192, 2.341], [8.539, 13.693, 5.583], [10.695, 9.925, 2.225], [12.948, 1.438, 2.071], [1.52, 1.733, 6.166], [5.838, 3.112, 9.887], [3.981, 0.444, 3.639], [10.479, 1.056, 2.841], [4.534, 8.238, 2.32], [9.497, 9.615, 14.635], [3.853, 10.574, 12.115], [1.975, 6.904, 0.372], [12.356, 12.554, 14.121], [14.429, 3.587, 8.215]], "Sb": [[13.395, 1.244, 9.235], [12.726, 3.5, 13.439], [7.739, 4.385, 6.123], [13.339, 8.876, 2.372], [7.832, 11.872, 14.176], [0.005, 11.181, 9.426], [10.785, 11.513, 10.777], [1.763, 13.902, 14.703], [14.629, 6.137, 5.865], [8.195, 6.044, 10.093], [9.397, 6.86, 14.302], [5.829, 11.351, 4.136], [11.93, 11.643, 6.562], [1.595, 7.16, 9.89], [9.604, 8.01, 6.613], [9.188, 0.638, 8.961], [6.513, 4.101, 13.634], [11.253, 1.796, 7.292], [2.827, 12.444, 6.266], [4.464, 8.754, 7.619], [5.809, 0.82, 1.65], [8.843, 9.407, 11.284]], "Te": [[2.244, 3.837, 7.811], [6.785, 6.877, 13.12], [11.763, 10.015, 13.276], [4.149, 4.233, 11.599], [5.417, 0.209, 12.413], [1.324, 6.78, 2.904], [3.558, 9.37, 4.553], [4.147, 0.195, 6.296], [10.308, 3.479, 4.088], [9.31, 12.669, 8.319], [2.323, 2.483, 3.697], [14.661, 11.081, 0.719], [7.773, 8.964, 8.677], [5.488, 0.536, 9.655], [9.858, 4.978, 7.975], [7.108, 7.187, 5.474], [9.575, 10.323, 4.723], [11.087, 12.567, 2.026], [9.197, 3.224, 0.073], [14.396, 13.17, 7.469], [12.221, 6.922, 4.485], [3.732, 4.96, 0.56], [13.56, 6.089, 8.565], [13.624, 13.052, 11.495], [3.314, 12.58, 3.29], [13.244, 0.825, 14.27], [5.226, 11.479, 7.579], [0.319, 8.788, 11.822], [1.517, 1.308, 10.771], [14.023, 3.826, 1.963], [11.198, 14.575, 5.182], [7.593, 1.226, 6.676], [11.574, 2.497, 10.997], [9.784, 13.447, 12.789], [0.333, 4.469, 12.226], [12.67, 6.867, 0.079], [4.326, 8.327, 10.577], [6.162, 3.329, 3.24], [4.446, 13.018, 0.27], [12.229, 9.578, 8.474], [0.079, 14.706, 3.253], [8.084, 3.294, 11.332], [14.015, 10.659, 4.643], [5.644, 4.919, 7.998], [2.431, 1.893, 0.179], [2.771, 12.366, 10.211], [8.4, 6.794, 2.234], [13.853, 3.378, 5.611], [1.534, 8.924, 7.657], [3.268, 9.132, 0.185], [10.642, 7.036, 11.168], [6.6, 9.837, 1.893], [7.589, 13.725, 2.906], [6.474, 11.441, 11.692]]}}, "run_times": ["melt and quench on a learned NEP in LAMMPS, and an anneal on PET-MAD-S 1.6, 6 runs (96 to 104 atoms): 800 to 1,661 s each on 4 vCPUs (AMD EPYC, Intel Xeon).", "r²SCAN+rVV10 relaxation in VASP, 6 runs (96 to 104 atoms): 1,002 to 4,196 s each on 16 vCPUs (AMD EPYC, Intel Xeon).", "r²SCAN response to a field in VASP, 3 runs (96 to 104 atoms): 1,903 to 9,895 s each on 16 vCPUs (AMD EPYC, Intel Xeon).", "r²SCAN+rVV10 elastic constants in VASP, 6 runs (96 to 104 atoms): 713 to 1,916 s each on 16 vCPUs (AMD EPYC, Intel Xeon).", "HSE06 levels in VASP, 4 runs (96 to 104 atoms): 181 to 366 s each on 16 vCPUs (AMD EPYC, Intel Xeon).", "r²SCAN optical spectrum in VASP, 4 runs (96 to 104 atoms): 342 to 921 s each on 16 vCPUs (AMD EPYC, Intel Xeon).", "r²SCAN response to a field in VASP, with no result: 104 s on 16 vCPUs (AMD EPYC).", "r²SCAN+rVV10 force constants in VASP, 2 runs (96 to 104 atoms): 641 to 793 s each on 16 vCPUs (AMD EPYC)."]}